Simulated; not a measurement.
{"formula": "ZrNbSi", "space_group": "I4/mmm", "property": "orbital make-up of the electronic states", "method": {"name": "r²SCAN, with Löwdin's projections of the states", "program": "our DFT code", "known_error": "In our tests on 61 crystals, our DFT code and VASP agreed within 0.05 eV on a centre and 1 point on a share nine times in ten, but another choice of orbitals often changes a share by 10 to 60% of itself, and typically moves a centre by 0.1 eV, or by 0.3 for an early metal's d and 0.7 for a metal's p."}, "notes": ["Our DFT code projects the states on free atoms' orbitals, made orthogonal by Löwdin's method, and our own script averages over energy, so counts and shares are approximate.", "A shell's centre is the mean energy of the middle 80% of its filled states, over all its element's atoms, and its marks are the means around their 10% and 90% points. Its count includes its share of the bonds, so a formally empty shell has one too.", "Energies are from the Fermi level, and states are counted down to −17 eV. A shell may have gaps between its marks, so its centre is a mean and needn't be a level. Weight in a distant band can pull a mark far out, and the centre too.", "Densities of states are of both spins, and are converged to about 5%, except beside narrow peaks and in dips. Those at the Fermi level are averaged over about 0.1 eV, so beside a steep edge they take in its tail.", "The rest of the states lies in shells that aren't named, such as most elements' outer s, or in no orbital, as between the atoms. Most metals' empty p shells aren't projected on, so their neighbours' counts and shares take in part of that weight."], "caution": "The crystal's structure or ground state is in some doubt; see the notes after the results.", "values": {"filled_shells": {"Zr 4d": {"electrons_per_atom": 3.1, "centre_eV": -1.84, "lower_mark_eV": -5.3, "upper_mark_eV": -0.4}, "Nb 4d": {"electrons_per_atom": 4.3, "centre_eV": -2.16, "lower_mark_eV": -4.9, "upper_mark_eV": -0.5}, "Si 3p": {"electrons_per_atom": 3.0, "centre_eV": -2.86, "lower_mark_eV": -4.5, "upper_mark_eV": -1.3}}, "states_at_the_fermi_level_per_eV_per_atom": 0.45, "mean_states_per_eV_per_atom_in_ranges_from_the_fermi_level": {"−1.5 to 0 eV": 0.78, "−0.3 to 0 eV": 0.58, "0 to 0.3 eV": 0.35, "0 to 1.5 eV": 0.47}, "shares_at_the_fermi_level_percent": {"Nb 4d": 44, "Zr 4d": 36, "Si 3p": 10, "the rest": 10}, "states_at_the_fermi_level_per_eV_per_atom_of_its_element": {"Zr 4d": 0.49, "Nb 4d": 0.6, "Si 3p": 0.13}}, "structure": {"cell": {"a": 3.831, "c": 14.814}, "sites": [["Zr", "4e", 0, 0, 0.1778], ["Nb", "4c", 0, 0.5, 0], ["Si", "4e", 0, 0, 0.3665]], "relaxed_in": "r²SCAN", "starting_structure": "a calculated one from the Alexandria database"}, "ground_state": {"method": "r²SCAN", "program": "our DFT code", "energy_above_hull_meV_per_atom": 6, "magnetic_order": "none"}, "notes_on_the_results": {"notes": ["Within 1.5 eV of the Fermi level the density of states, per eV and atom and averaged over about 0.1 eV, is highest (1.01) at −1.25 eV. It stays above half of that from −2.88 to −0.08 eV, which reaches beyond those 1.5 eV. Within 1.5 eV of the Fermi level it is lowest (0.29) at +0.45 eV.", "The remaining notes are on the crystal's structure and ground state.", "The crystal lies 6 meV per atom above another structure of this formula, one from OQMD in space group Pnma."]}, "run_times": {"this_property": ["Our DFT code, r²SCAN single point with density of states (6 atoms, 10×10×10 k-mesh, 18×18×18 k-mesh for the density of states): 23 s on 16 vCPUs (Intel Xeon)."]}}